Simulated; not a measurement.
{"formula": "KTlAg2Br6", "space_group": "R3", "property": "electric field gradients and quadrupole couplings", "method": {"name": "r²SCAN+rVV10", "program": "dft", "known_error": "In our tests on 74 crystals, 83 quadrupole couplings of various elements lay typically 10% from the measured ones, and within 25% four times in five, though small ones can be far off."}, "notes": ["The gradients are for atoms at rest. Vzz is the tensor's principal value of largest size. A coupling is the size of eQVzz/h, for the isotope's tabulated quadrupole moment Q (Stone, IAEA, INDC(NDS)-0833, 2021). A site's number counts its element's sites in the structure's order.", "Spin–orbit coupling is left out, which can move the gradients at and beside Tl. In our tests it moved some heavy elements' by next to nothing, and Bi's in Bi₂Se₃ by over half.", "We haven't compared a gradient at Tl with measurement, so the known error doesn't cover it.", "The remaining notes are on the crystal's structure and ground state.", "r²SCAN+rVV10 puts Cu's and Ag's filled d levels too high, so such a compound's gap is typically 1 to 2 eV too narrow, and can close."], "caution": "Some of these results are doubtful; see the notes after them.", "structure": {"cell": {"a": 7.211, "c": 20.05}, "sites": [["K", "3a", 0, 0, 0], ["Tl", "3a", 0, 0, 0.4832], ["Ag", "3a", 0, 0, 0.2972], ["Ag", "3a", 0, 0, 0.815], ["Br", "9b", 0, 0.341, 0.8888], ["Br", "9b", 0.0081, 0.6045, 0.0617]], "relaxed_in": "r²SCAN+rVV10", "starting_structure": "a calculated one from the Alexandria database"}, "values": {"sites": {"K": {"Vzz_1e21_V_per_m2": 0.58, "asymmetry": 0.0, "isotope": "39K", "quadrupole_coupling_size_MHz": 0.842, "highest_NQR_line_MHz": 0.421}, "Tl": {"Vzz_1e21_V_per_m2": -0.148, "asymmetry": 0.0}, "Ag1": {"Vzz_1e21_V_per_m2": -1.27, "asymmetry": 0.0}, "Ag2": {"Vzz_1e21_V_per_m2": 0.68, "asymmetry": 0.0}, "Br1": {"Vzz_1e21_V_per_m2": 27.9, "asymmetry": 0.76, "Vzz_axis": "towards a neighbouring Tl", "isotope": "79Br", "quadrupole_coupling_size_MHz": 208, "highest_NQR_line_MHz": 114}, "Br2": {"Vzz_1e21_V_per_m2": -20.5, "asymmetry": 0.93, "Vzz_axis": "at 88° to its shortest bond (to Tl)", "isotope": "79Br", "quadrupole_coupling_size_MHz": 153, "highest_NQR_line_MHz": 86.9}}}, "ground_state": {"method": "r²SCAN+rVV10", "program": "dft", "energy_above_hull_meV_per_atom": 39, "magnetic_order": "none"}, "notes_on_the_results": {"notes": ["By Löwdin's projections, Br1's p orbital along the axis of Vzz holds 1.64 electrons, and the two across it 1.90 each on average; Br2's p orbital along the axis of Vzz holds 1.94 electrons, and the two across it 1.76 each on average. These counts move charge from anions to cations, so they compare only between sites with like neighbours, and to about 0.03 electron. In our tests such counts followed large changes of a gradient, but not always those of about 10%.", "Where the asymmetry is near 1, Vzz's sign and axis say little."]}, "run_times": {"this_property": ["r²SCAN+rVV10 single point with electric field gradients (10 atoms, 5×5×5 k-mesh): 53 s on 4 vCPUs (Intel Xeon).", "r²SCAN+rVV10 single point (10 atoms, 5×5×5 k-mesh): 79 s on 4 vCPUs (Intel Xeon).", "Together these used 8.8 vCPU-minutes."]}}